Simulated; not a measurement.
{"formula": "Y6BeBr10", "space_group": "P-1", "property": "relaxed structure and formation energy", "method": {"name": "r²SCAN+rVV10", "program": "dft", "known_error": "On compounds with a large volume per atom in our tests, it missed measured formation enthalpies by 0.06 eV per atom and volumes by 1.7% on average. Its competing phases and elements may have used any of our builds. Put on one zero, their energies agreed within 0.13 meV per atom in nine of ten, but about one magnetic run in fifty ended in another state."}, "notes": ["A learned potential took the relaxation's first steps, and DFT finished it. No distortion of lower symmetry was looked for, except any that an order of spins or orbitals brings, so the crystal may be unstable against one.", "The hull is built from a list of measured and predicted phases of these elements, in the same method. Most of those were relaxed by a learned potential and then loosely by DFT, which in a few left the potential's cell as it was.", "In our tests the cohesive energies of 22 transition metals missed by 0.4 eV per atom on average, and a compound carries its elements' errors in proportion.", "The states at the Fermi level are averaged over about 0.1 eV.", "A label such as Y1 counts that element's sites, in the structure's order.", "Our list of phases has no other structure of this formula, so none was compared.", "Without a U, r²SCAN+rVV10 can turn an insulating oxide or halide with moments into a metal.", "r²SCAN+rVV10 can give a metal moments that are too large, or that the real one lacks, and can choose the wrong order."], "caution": "Some of these results are doubtful; see the notes after them.", "structure": {"cell": {"a": 7.033, "b": 8.92, "c": 8.951, "alpha": 108, "beta": 97.11, "gamma": 105.41}, "sites": [["Y", "2i", 0.0273, 0.6959, 0.9058], ["Y", "2i", 0.122, 0.0399, 0.7447], ["Y", "2i", 0.3746, 0.1375, 0.1776], ["Be", "1a", 0, 0, 0], ["Br", "2i", 0.0891, 0.3686, 0.8155], ["Br", "2i", 0.197, 0.7259, 0.6339], ["Br", "2i", 0.2734, 0.0882, 0.4635], ["Br", "2i", 0.3705, 0.4655, 0.275], ["Br", "2i", 0.4495, 0.8126, 0.0926]], "relaxed_in": "r²SCAN+rVV10", "before_relaxation": {"source": "a guess, made by putting other elements into another crystal's structure, and relaxing or resizing it with learned potentials", "space_group": "P-1", "cell": {"a": 7.115, "b": 9.026, "c": 9.044, "alpha": 107.73, "beta": 96.81, "gamma": 104.85}, "sites": [["Y", "2i", 0.0329, 0.7014, 0.9076], ["Y", "2i", 0.1228, 0.0435, 0.7475], ["Y", "2i", 0.3701, 0.1305, 0.1736], ["Be", "1a", 0, 0, 0], ["Br", "2i", 0.0902, 0.3689, 0.8215], ["Br", "2i", 0.2059, 0.7359, 0.6414], ["Br", "2i", 0.2649, 0.0856, 0.459], ["Br", "2i", 0.3549, 0.4523, 0.2763], ["Br", "2i", 0.4523, 0.8115, 0.0919]]}}, "values": {"formation_energy_eV_per_atom": -1.724, "energy_above_hull_meV_per_atom": 11, "cohesive_energy_eV_per_atom": 4.36, "band_gap_eV": 0.0, "states_at_fermi_level_per_eV_per_atom": 0.42, "unenhanced_sommerfeld_coefficient_mJ_per_K2_per_mol_of_atoms": 1.0, "density_g_per_cm3": 4.44, "volume_Å3_per_atom": 29.51, "magnetic_order": "ferromagnetic", "kind_of_order_is_decided_in_this_method": false, "net_moment_μB_per_formula_unit": 0.82, "dimensions_of_bonding": 3, "is_polar": false, "nearest_neighbours_Å": {"Y–Be": 2.63, "Y–Br": 2.79}, "neighbours": {"Y1": "1 Be at 2.65 Å, 5 Br at 2.80 to 2.96 Å and 3 Y (1 at 3.63, 1 at 3.72 and 1 at 3.74 Å)", "Y2 and Y3": "1 Be at 2.63 to 2.65 Å, 5 Br at 2.79 to 2.99 Å and 4 Y at 3.63 to 3.86 Å", "Be": "6 Y (2 at 2.63 and 4 at 2.65 Å) [octahedron, angles 86 to 94°]", "Br1, Br2 and Br3": "3 Y at 2.87 to 2.99 Å", "Br4": "2 Y at 2.79 and 2.80 Å (81° apart)", "Br5": "4 Y at 2.93 to 2.97 Å"}, "lowest_mixture_of_other_formulas": [{"formula": "Y2Br3", "space_group": "C2/m", "share_of_atoms": 0.543, "formation_energy_eV_per_atom": -1.764, "structure_is_from": "the Materials Project"}, {"formula": "YBr2", "space_group": "P6_3/mmc", "share_of_atoms": 0.394, "formation_energy_eV_per_atom": -1.941, "structure_is_by_analogy": true}, {"formula": "YBe13", "space_group": "Fm-3c", "share_of_atoms": 0.063, "formation_energy_eV_per_atom": -0.199, "structure_is_from": "the Materials Project"}], "energy_above_that_mixture_meV_per_atom": 11}, "notes_on_the_results": {"notes": ["Its moments are too faint for the states to be ranked, so the kind of order isn't decided.", "Through its 5 Br, Y1 shares edges with 2 Y, and corners with 6 Y (Y–Br–Y 80 to 175°). Through its 5 Br, Y2 shares edges with 2 Y, and corners with 7 Y (Y–Br–Y 80 to 175°). Through its 5 Br, Y3 shares edges with 3 Y, and corners with 5 Y (Y–Br–Y 80 to 173°). That count leaves out Be.", "The formation energy is relative to hcp Y (ferromagnetic in r²SCAN+rVV10, unlike the real metal; the moments lower that metal by about 40 meV per Y atom), hcp Be and solid Br₂."]}, "run_times": {"relaxation_and_ground_state": ["The learned potential PET-MAD, first guess at the structure, which DFT may not use (17 atoms): 13 s on 4 vCPUs (AMD EPYC).", "r²SCAN+rVV10 single point, 12 runs (17 atoms): from 8 s (36 k-points, spin-polarised) to 80 s (200 k-points, spin-polarised) on 16 vCPUs, summing to 5.7 min.", "r²SCAN+rVV10 relaxation (17 atoms, 80 k-points, spin-polarised, 6 steps): 39 s on 16 vCPUs (AMD EPYC).", "r²SCAN+rVV10 single point with band energies (17 atoms, 200 k-points, bands at 294 k-points, spin-polarised): 51 s on 16 vCPUs (AMD EPYC).", "Together these used 1.9 vCPU-hours."]}}